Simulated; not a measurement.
{"formula": "Ba2Mn3(SeO3)6", "space_group": "P2_1/c", "property": "altermagnetism and spin splitting", "method": {"name": "r²SCAN+U (U = 1.7 eV on Mn)", "program": "dft", "known_error": "Its classing of a given order agreed with a second analysis for all 137 antiferromagnets in our tests, so it is as sure as the calculated order and structure."}, "notes": ["These values belong to the calculated collinear order, which may well not be the real one, and another order would have others.", "The remaining notes are on the crystal's structure and ground state.", "In our tests on oxides of divalent Mn or Ni, the gap in r²SCAN with a U was mostly too narrow, by up to 1.8 eV.", "r²SCAN+U can choose the wrong magnetic order, or give one to a crystal that really has none."], "structure": {"cell": {"a": 5.49, "b": 9.097, "c": 17.79, "beta": 94.57}, "sites": [["Ba", "4e", 0.0195, 0.1648, 0.7965], ["Mn", "2a", 0, 0, 0], ["Mn", "4e", 0.4849, 0.5002, 0.8355], ["Se", "4e", 0.0089, 0.1405, 0.568], ["Se", "4e", 0.4963, 0.1481, 0.187], ["Se", "4e", 0.4999, 0.7042, 0.5466], ["O", "4e", 0.0908, 0.1823, 0.0793], ["O", "4e", 0.1382, 0.6078, 0.8533], ["O", "4e", 0.2378, 0.6375, 0.5769], ["O", "4e", 0.261, 0.5997, 0.2533], ["O", "4e", 0.2837, 0.0675, 0.2398], ["O", "4e", 0.2816, 0.0435, 0.5825], ["O", "4e", 0.2958, 0.0681, 0.9322], ["O", "4e", 0.3956, 0.1821, 0.3788], ["O", "4e", 0.4449, 0.1744, 0.7187]], "relaxed_in": "r²SCAN+U (U = 1.7 eV on Mn)", "starting_structure": "a measured one from the Crystallography Open Database"}, "values": {"is_altermagnet": false, "largest_spin_moment_within_a_sphere_μB": 4.28, "best_other_order_less_best_altermagnet_meV_per_magnetic_atom": -4.4}, "ground_state": {"method": "r²SCAN+U", "program": "dft", "energy_above_hull_meV_per_atom": 0, "magnetic_order": "antiferromagnetic"}, "notes_on_the_results": {"notes": ["In the calculated order, spins are opposed in half of the Mn2–Mn2 pairs at 5.49 Å and in all of the Mn1–Mn1 pairs at 5.49 Å. An element's sites are numbered as they come in the structure. The real crystal's pattern can be another.", "It isn't an altermagnet, since a translation takes one spin's atoms to the other's, which makes the two spins' bands the same at every k-point. Of the orders that were searched, the best altermagnet lies 4.4 meV per Mn higher. That compares the best order of each sort on the structure and k-points of the search's rougher runs, and so leaves out what each gains by relaxing."]}}